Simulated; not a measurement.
{"material": "amorphous SiO₂/largely crystalline HfO₂ with an oxide layer of 75% Ti and 25% Dy", "family": "dipole layers between amorphous silica and largely crystalline hafnia", "design": {"dopant": "Dy", "codopant": "Ti", "share": 75}, "added_cations_1e14_per_cm2": {"Dy": 1.81, "Ti": 5.44}, "method": "Learned potentials made this structure. NEP89 quenched the two films, and PET-MAD relaxed them, and then, with every mass set to 25 u, melted the middle of the stack at 5000 K, held it at 3200 K for 4.5 ps, cooled it to 1400 K in 9 ps and then to 100 K, and relaxed it. r²SCAN in our DFT code at 500 eV (PAW, Γ point, dipole correction) then relaxed it for up to 12 steps, towards 0.12 eV/Å. Atoms tagged 0 stayed where the potentials put them, and those tagged 2 moved as one body. The undoped stacks' and crystalline oxides' values were calculated beforehand in our DFT code, with the same PAW files. A threshold shift is the vacuum step of a blank, which is the same stack with a layer of HfO₂, less this stack's. The learned potential is poor for open 4f shells, so it melted Y in place of Dy, and only the DFT relaxation tells the two apart. There Dy is trivalent, with its 4f electrons held in the core, so their levels are left out of the gap.", "check_against_measurements": "This method missed its check: for six elements, differences between mean shifts were 0.32 V off, where 0.25 was allowed and predicting no change gives 0.44. That supports a large change's direction, and not its size. The other quantities are unchecked. Measured with Dy alone, in other stacks: about −0.25 V from a 1 nm cap, of which an unknown share reached the interface (Van Elshocht et al., Journal of Vacuum Science and Technology B 27, 209, 2009). Measured with Ti alone, in other stacks: about +0.25 V for 1 nm of its oxide (Maeng et al., Applied Physics Letters 96, 082905, 2010).", "limits": "There is no silicon channel, gate metal or fixed charge, and the layer was put at the interface by hand. The potentials have no explicit long-range electrostatics. PET-MAD's energies favour large dipoles more than r²SCAN's do, so it probably exaggerates differences between layers. The slab's free faces can set its gap. The melt's height is fixed by an assumed volume for each oxide, which the added thickness mostly repeats.", "note": "This is one small glass. Its step scatters from glass to glass by 0.6 to 1.2 V, depending on the layer, so only the mean of many is a prediction. A state's shares are as our DFT code divides it among the atoms, and another division would give other shares.", "caution": "Some of these results are doubtful; see the notes after them.", "zero_of_the_shifts": "The blank only adds HfO₂ to HfO₂, which should shift nothing, yet its vacuum step lies 0.26 ± 0.05 V from that of the stack with no layer, for an unknown cause. So the zero of these shifts is unsure by about that much, and those from the blank were mostly more negative than the measured ones. This layer's mean shift is negative from the blank and positive from the stack with no layer, so the calculation doesn't show which way it moves a threshold.", "threshold_shift_of_all_cells_V": {"mean": -0.011, "standard_error": 0.064, "cells": 127, "mean_from_the_stack_with_no_layer": 0.257}, "r2SCAN": {"vacuum_step_hafnia_less_silica_eV": -2.043, "slab_gap_eV": 3.127, "highest_filled_state_shares": {"Si": 0.02, "O": 0.95, "Hf": 0.02, "Ti": 0.01, "Dy": 0.01}, "lowest_empty_state_shares": {"Si": 0.0, "O": 0.21, "Hf": 0.04, "Ti": 0.75, "Dy": 0.0}, "threshold_shift_V": 0.069, "largest_force_left_eV_per_angstrom": 0.102, "dopants": {"Dy": {"effective_coordination_number": 5.45, "oxygen_bond_angstrom": 2.286, "share_of_its_oxygens_on_Si": 0.54, "share_of_its_oxygens_on_Hf": 0.54}, "Ti": {"effective_coordination_number": 4.9, "oxygen_bond_angstrom": 1.911, "share_of_its_oxygens_on_Si": 0.24, "share_of_its_oxygens_on_Hf": 0.6}}, "Si_O_Si_bridges": 42, "oxygens_on_one_Si": 12, "O_O_bonds": 0}, "structure_from_the_learned_potentials": {"cell_angstrom": [10.5, 10.5, 29.0], "elements": "Si Si O O O Si O Si Si O O Si O O Si O O O O O O Si O O Si Si Si Si O O O Si O O O O Si O Si O O O O O Si O O O Si O O Si O Si O O Si O O O Si O Si O O O O O Si O Si O O O O Hf O Hf O Hf O O Hf O Hf Hf O O Hf O O O Hf O Hf O Hf O O O Hf O Hf O Hf Hf O Hf O O O O O O O O O O O O Hf O O O O Hf Hf O O Hf O O O Hf Hf Hf O Hf O O Hf O O O Ti O O Ti O O O Dy O Ti Ti O Ti O O Ti O O Dy O O O O", "tags": "01101100010001111011011010111101100111011111110010010011101000001100010021211111222212222112121221111122111221211121212122121212122221222111221111111111111111111111111", "positions_angstrom": [[5.265, 9.789, 6.226], [7.428, 5.83, 9.255], [6.416, 2.271, 13.358], [4.364, 3.748, 6.631], [8.192, 2.741, 9.529], [0.747, 3.218, 12.369], [2.082, 4.79, 7.282], [4.171, 7.804, 8.24], [0.012, 1.104, 6.953], [4.904, 10.204, 11.262], [4.382, 6.175, 7.959], [0.307, 8.926, 5.962], [2.952, 1.602, 7.436], [2.658, 10.156, 12.661], [8.823, 8.742, 11.298], [4.639, 4.133, 13.05], [7.685, 7.521, 14.736], [5.263, 8.869, 7.604], [9.77, 10.015, 11.625], [9.205, 8.242, 9.812], [6.665, 4.502, 8.752], [4.903, 6.969, 10.816], [1.798, 2.931, 9.158], [0.81, 10.486, 6.065], [3.365, 5.003, 12.536], [8.231, 9.89, 6.199], [8.742, 6.74, 13.781], [5.01, 9.86, 14.992], [0.203, 9.682, 13.93], [0.222, 3.839, 13.759], [0.596, 0.721, 8.452], [5.886, 9.293, 12.139], [1.921, 0.531, 15.395], [3.448, 6.298, 5.591], [4.139, 8.991, 5.3], [6.048, 9.809, 13.7], [3.484, 0.464, 11.506], [4.491, 0.866, 15.283], [2.056, 1.378, 8.77], [3.946, 5.731, 11.171], [7.322, 9.332, 11.43], [9.136, 7.348, 19.916], [6.319, 6.726, 10.024], [5.994, 3.133, 10.958], [9.322, 3.92, 9.927], [3.97, 1.881, 12.097], [1.498, 8.148, 5.171], [10.365, 4.466, 8.758], [10.158, 0.404, 12.941], [6.758, 9.815, 5.54], [2.825, 8.132, 7.381], [6.539, 3.071, 9.46], [8.307, 6.558, 8.051], [2.994, 7.885, 5.774], [4.062, 7.96, 9.822], [2.745, 0.621, 10.041], [5.278, 2.807, 12.384], [8.932, 0.849, 6.59], [2.141, 4.0, 12.079], [9.318, 9.075, 5.273], [3.603, 5.219, 6.851], [0.397, 2.699, 6.843], [4.455, 2.186, 7.238], [5.073, 0.924, 6.401], [8.5, 5.261, 10.337], [10.17, 3.452, 11.193], [5.297, 2.321, 8.637], [10.45, 8.149, 7.38], [1.056, 3.74, 7.952], [5.296, 7.782, 12.164], [9.045, 8.014, 8.21], [8.076, 9.159, 7.632], [2.114, 5.762, 23.769], [7.274, 4.797, 18.161], [9.11, 5.762, 23.766], [7.265, 5.809, 16.123], [0.272, 9.796, 18.375], [3.862, 6.104, 19.694], [2.145, 1.995, 19.562], [7.233, 0.656, 19.674], [9.103, 2.953, 23.825], [2.109, 0.512, 23.775], [0.361, 1.804, 23.403], [0.365, 0.55, 21.82], [9.086, 3.618, 18.068], [9.117, 9.641, 22.306], [9.115, 0.514, 23.777], [0.36, 3.277, 22.017], [3.862, 7.052, 23.402], [7.53, 9.708, 18.279], [5.508, 6.713, 16.488], [5.612, 8.202, 23.829], [7.445, 6.114, 19.718], [5.608, 0.512, 23.762], [2.028, 8.64, 18.432], [7.37, 0.545, 21.819], [2.113, 4.39, 22.298], [0.552, 4.4, 18.345], [3.766, 7.606, 18.066], [3.786, 8.813, 14.783], [7.702, 2.609, 14.826], [5.504, 9.919, 19.858], [9.107, 4.388, 22.3], [7.348, 5.798, 21.819], [0.416, 5.934, 19.729], [3.904, 0.786, 19.629], [3.03, 6.041, 13.696], [5.605, 4.392, 22.302], [2.114, 2.954, 23.826], [9.104, 4.733, 20.071], [2.112, 8.204, 23.828], [0.41, 7.277, 18.158], [2.223, 9.912, 20.153], [3.204, 10.322, 17.832], [7.366, 8.523, 22.017], [9.86, 2.094, 19.056], [5.607, 5.76, 23.78], [9.076, 10.107, 20.19], [3.85, 0.543, 21.814], [2.158, 2.749, 16.818], [5.613, 9.634, 22.298], [5.605, 2.952, 23.826], [2.165, 4.706, 20.199], [3.863, 8.519, 22.009], [3.818, 4.657, 18.224], [3.857, 1.803, 23.395], [5.719, 3.38, 18.578], [3.859, 3.266, 22.001], [5.567, 1.955, 20.087], [7.361, 7.052, 23.404], [0.365, 8.523, 22.007], [0.366, 5.8, 21.815], [7.355, 3.272, 22.007], [0.45, 0.709, 19.761], [0.365, 7.056, 23.397], [2.114, 9.64, 22.3], [3.866, 5.796, 21.818], [5.806, 8.268, 17.924], [9.424, 3.258, 16.088], [5.667, 7.154, 19.729], [7.358, 1.806, 23.398], [9.117, 8.202, 23.829], [6.591, 3.95, 15.895], [5.62, 4.66, 20.17], [10.342, 4.759, 15.255], [5.933, 9.379, 16.221], [0.727, 1.582, 12.546], [0.119, 7.295, 16.264], [2.115, 7.205, 19.939], [1.71, 8.273, 16.133], [8.903, 0.98, 13.785], [8.092, 9.822, 15.213], [10.247, 6.751, 14.446], [9.112, 8.705, 18.55], [2.012, 9.657, 14.349], [8.34, 5.185, 14.188], [3.213, 1.231, 16.544], [8.884, 7.463, 12.333], [9.288, 5.732, 16.687], [2.224, 3.546, 18.433], [7.45, 2.292, 18.486], [7.574, 7.288, 17.948], [3.359, 6.678, 15.672], [1.307, 5.571, 15.998], [9.397, 8.648, 16.585], [4.332, 2.037, 17.953], [7.405, 1.148, 15.957]]}, "structure_after_r2SCAN": {"cell_angstrom": [10.5, 10.5, 29.0], "elements": "Si Si O O O Si O Si Si O O Si O O Si O O O O O O Si O O Si Si Si Si O O O Si O O O O Si O Si O O O O O Si O O O Si O O Si O Si O O Si O O O Si O Si O O O O O Si O Si O O O O Hf O Hf O Hf O O Hf O Hf Hf O O Hf O O O Hf O Hf O Hf O O O Hf O Hf O Hf Hf O Hf O O O O O O O O O O O O Hf O O O O Hf Hf O O Hf O O O Hf Hf Hf O Hf O O Hf O O O Ti O O Ti O O O Dy O Ti Ti O Ti O O Ti O O Dy O O O O", "tags": "01101100010001111011011010111101100111011111110010010011101000001100010021211111222212222112121221111122111221211121212122121212122221222111221111111111111111111111111", "positions_angstrom": [[5.265, 9.789, 6.226], [7.444, 5.824, 9.237], [6.553, 2.427, 13.346], [4.364, 3.748, 6.631], [8.199, 2.74, 9.526], [0.882, 3.301, 12.256], [2.082, 4.79, 7.282], [4.171, 7.804, 8.24], [0.012, 1.104, 6.953], [5.002, 10.252, 11.124], [4.382, 6.175, 7.959], [0.307, 8.926, 5.962], [2.952, 1.602, 7.436], [2.75, 10.127, 12.561], [8.957, 8.86, 11.199], [4.655, 4.14, 13.056], [7.91, 7.675, 14.635], [5.263, 8.869, 7.604], [9.904, 10.124, 11.546], [9.343, 8.278, 9.765], [6.665, 4.502, 8.752], [4.999, 7.03, 10.782], [1.79, 2.928, 9.16], [0.81, 10.486, 6.065], [3.46, 5.06, 12.461], [8.231, 9.89, 6.199], [8.922, 6.866, 13.661], [5.224, 10.023, 14.804], [0.295, 9.876, 13.897], [0.429, 3.93, 13.672], [0.596, 0.721, 8.452], [6.031, 9.382, 11.983], [2.124, 0.692, 15.279], [3.448, 6.298, 5.591], [4.139, 8.991, 5.3], [6.25, 9.951, 13.513], [3.578, 0.48, 11.448], [4.71, 1.038, 15.062], [2.056, 1.378, 8.77], [4.12, 5.751, 11.134], [7.45, 9.436, 11.248], [9.395, 7.664, 19.696], [6.384, 6.797, 9.958], [6.004, 3.16, 10.945], [9.326, 3.92, 9.918], [4.077, 1.848, 12.148], [1.498, 8.148, 5.171], [10.365, 4.466, 8.758], [10.318, 0.55, 12.825], [6.758, 9.815, 5.54], [2.825, 8.132, 7.381], [6.544, 3.067, 9.448], [8.307, 6.558, 8.051], [2.994, 7.885, 5.774], [4.085, 7.981, 9.823], [2.79, 0.656, 10.026], [5.347, 2.839, 12.392], [8.932, 0.849, 6.59], [2.245, 4.097, 11.909], [9.318, 9.075, 5.273], [3.603, 5.219, 6.851], [0.397, 2.699, 6.843], [4.455, 2.186, 7.238], [5.073, 0.924, 6.401], [8.496, 5.256, 10.339], [10.191, 3.486, 11.189], [5.297, 2.321, 8.637], [10.45, 8.149, 7.38], [1.056, 3.74, 7.952], [5.451, 7.869, 12.097], [9.045, 8.014, 8.21], [8.076, 9.159, 7.632], [2.388, 6.122, 23.555], [7.55, 5.098, 18.008], [9.384, 6.121, 23.552], [7.468, 6.022, 16.014], [0.536, 10.083, 18.16], [4.122, 6.393, 19.475], [2.41, 2.291, 19.304], [7.497, 0.966, 19.462], [9.377, 3.312, 23.611], [2.383, 0.871, 23.561], [0.635, 2.163, 23.189], [0.639, 0.909, 21.606], [9.335, 3.907, 17.935], [9.39, 10.0, 22.092], [9.389, 0.872, 23.563], [0.634, 3.636, 21.803], [4.136, 7.411, 23.188], [7.761, 9.981, 18.103], [5.723, 6.923, 16.329], [5.886, 8.561, 23.615], [7.692, 6.439, 19.524], [5.881, 0.871, 23.548], [2.284, 8.927, 18.247], [7.644, 0.904, 21.605], [2.387, 4.749, 22.084], [0.808, 4.669, 18.171], [4.002, 7.872, 17.867], [4.005, 8.973, 14.659], [7.901, 2.795, 14.739], [5.767, 10.235, 19.686], [9.381, 4.746, 22.086], [7.622, 6.158, 21.605], [0.695, 6.233, 19.525], [4.182, 1.091, 19.397], [3.128, 6.135, 13.584], [5.879, 4.751, 22.088], [2.388, 3.313, 23.612], [9.372, 5.062, 19.883], [2.386, 8.563, 23.613], [0.7, 7.541, 17.959], [2.493, 10.229, 19.939], [3.495, 10.573, 17.618], [7.64, 8.882, 21.803], [10.103, 2.404, 18.95], [5.881, 6.119, 23.566], [9.344, 10.414, 19.977], [4.124, 0.902, 21.6], [2.42, 3.02, 16.581], [5.887, 9.993, 22.084], [5.878, 3.311, 23.612], [2.448, 5.022, 19.983], [4.137, 8.878, 21.795], [4.058, 4.947, 17.978], [4.131, 2.162, 23.181], [5.976, 3.676, 18.302], [4.133, 3.626, 21.787], [5.818, 2.275, 19.841], [7.635, 7.411, 23.189], [0.639, 8.882, 21.793], [0.64, 6.159, 21.6], [7.628, 3.631, 21.793], [0.715, 1.001, 19.547], [0.639, 7.415, 23.183], [2.388, 9.999, 22.086], [4.14, 6.155, 21.604], [6.035, 8.539, 17.724], [9.643, 3.48, 15.976], [5.916, 7.472, 19.541], [7.632, 2.165, 23.184], [9.391, 8.561, 23.615], [6.781, 4.115, 15.893], [5.864, 4.975, 19.937], [10.576, 4.932, 15.113], [6.194, 9.597, 16.015], [0.941, 1.669, 12.428], [0.323, 7.469, 16.087], [2.378, 7.522, 19.765], [1.923, 8.464, 15.908], [9.069, 1.218, 13.603], [8.338, 10.01, 15.013], [10.451, 6.883, 14.27], [9.355, 9.005, 18.34], [2.144, 9.771, 14.288], [8.522, 5.317, 14.094], [3.464, 1.477, 16.319], [9.014, 7.591, 12.23], [9.531, 5.96, 16.542], [2.476, 3.834, 18.184], [7.718, 2.592, 18.29], [7.796, 7.562, 17.737], [3.582, 6.861, 15.515], [1.523, 5.787, 15.865], [9.636, 8.871, 16.413], [4.619, 2.288, 17.689], [7.685, 1.315, 15.846]]}, "notes_on_the_results": {"known_limit": "Where our DFT code holds a lanthanide's 4f shell in the core, it uses pslibrary's PAW files with an added f projector. That projector was set by agreement with VASP, so a repeat in VASP isn't wholly independent. "}, "run_times": ["melt and quench of 2 cells with the learned potential PET-MAD, 64 runs (167 atoms): 2,048 to 5,146 s each on 4 vCPUs (AMD EPYC, Intel Xeon).", "r²SCAN relaxation in our DFT code, 127 runs (167 atoms): 100 to 1,174 s each on 16 vCPUs (AMD EPYC, Intel Xeon).", "HSE06 single point in our DFT code, 4 runs (167 atoms): 507 to 1,115 s each on 16 vCPUs (AMD EPYC, Intel Xeon)."]}